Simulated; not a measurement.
{"formula": "Rb2Sn(PO4)2", "space_group": "P-3", "property": "elastic stiffness", "method": {"name": "r²SCAN, from the stresses under strains of about 1% with the atoms relaxed, at 0 K", "program": "dft", "known_error": "In our tests of r²SCAN on semiconductors and insulators without moments, the bulk modulus was typically 6% from the measured one (167 crystals), and the shear modulus 4%, mostly too high (57)."}, "notes": ["The constants are the independent ones, in Voigt's notation, with x along a and y in the plane of a and b.", "The first three moduli are a polycrystal's, as Hill's means of Reuss's and Voigt's bounds, and they give the sound speeds and the Debye temperature. The hydrostatic bulk modulus is a single crystal's, in the limit of zero pressure. The minimum conductivity is Cahill's estimate of what vibrations alone would carry in the same solid fully disordered, at high temperature, and isn't the crystal's.", "An elastically stable crystal can still have unstable vibrations.", "The values leave out spin–orbit coupling.", "The remaining notes are on the crystal's structure and ground state.", "The gap in r²SCAN is typically 20 to 30% too narrow, by our tests."], "structure": {"cell": {"a": 5.064, "c": 9.452}, "sites": [["Rb", "2d", "1/3", "2/3", 0.3574], ["Sn", "1a", 0, 0, 0], ["P", "2d", "1/3", "2/3", 0.82], ["O", "2d", "1/3", "2/3", 0.6594], ["O", "6g", 0.0715, 0.3566, 0.8733]], "relaxed_in": "r²SCAN", "starting_structure": "a calculated one from the Open Quantum Materials Database"}, "values": {"bulk_modulus_GPa": 47.1, "shear_modulus_GPa": 23.3, "young_modulus_GPa": 60.0, "poisson_ratio": 0.29, "elastically_stable": true, "elastic_constants_GPa": {"C11": 87.1, "C12": 15.3, "C13": 32.6, "C33": 91.4, "C44": 14.7, "C14": 3.4, "C15": 0.5}, "density_g_per_cm3": 3.79, "hydrostatic_bulk_modulus_GPa": 46.7, "bulk_modulus_bounds_GPa": [46.7, 47.4], "shear_modulus_bounds_GPa": [21.2, 25.4], "universal_anisotropy_index": 1.0, "bulk_over_shear_modulus": 2.02, "young_moduli_along_x_y_z_GPa": [74.4, 74.4, 70.6], "linear_compressibilities_along_x_y_z_per_TPa": [8.13, 8.13, 5.14], "longitudinal_sound_speed_km_per_s": 4.54, "transverse_sound_speed_km_per_s": 2.48, "mean_sound_speed_km_per_s": 2.76, "debye_temperature_K": 326, "minimum_lattice_thermal_conductivity_W_per_m_K": 0.83}, "ground_state": {"method": "r²SCAN", "program": "dft", "energy_above_hull_meV_per_atom": 0, "magnetic_order": "none"}, "run_times": {"this_property": ["r²SCAN relaxation in a fixed cell for the elastic constants, 5 runs (13 atoms, 108 k-points): from 8 s (2 steps) to 24 s (6 steps) on 16 vCPUs (Intel Xeon), summing to 87 s."]}}